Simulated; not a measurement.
{"formula": "Nb2Co2InSb", "space_group": "I-42d", "property": "Seebeck coefficient against doping and temperature", "of": {"carriers": "electrons"}, "method": {"name": "Boltzmann equation at a constant relaxation time, on r²SCAN's bands with spin–orbit coupling", "program": "The DFT code and BoltzTraP2 26.3.1", "known_error": "In our tests on 18 doped crystals with gaps under 1 eV in r²SCAN, it missed 76 measured coefficients by 24 μV/K in the median, and nine in ten by under 100."}, "notes": ["BoltzTraP2 interpolated the bands from 105 k-points that symmetry leaves distinct, and misses further points near the edges by about 2 meV.", "In an intermetallic compound of a transition metal, HSE06 can make the gap far too wide.", "Each mass is that of one parabolic band with as many electrons and the same conductivity or Seebeck coefficient. Those are of the electrons alone, and count the undoped crystal's own among them.", "The values without an axis are for grains of all orientations side by side.", "While one sign of carrier conducts, the coefficient depends on how the relaxation time changes with energy, and not on its length. The second set of values has scattering in proportion to the density of states, which in doped crystals missed measurements by more, nearly always falling short, and sometimes had the wrong sign.", "Doping only moves the Fermi level in the static crystal's bands, which is crude at 10²¹ per cm³. Phonon drag and polarons are left out, and whether the crystal can be so doped or so heated isn't calculated.", "The remaining notes are on the crystal's structure and ground state.", "In an intermetallic compound, boride, carbide or silicide of a transition metal, the gap in r²SCAN can be too wide as well as too narrow."], "caution": "Some of these results are doubtful; see the notes after them.", "values": {"net_doping_per_cm3": [1e+18, 1e+19, 1e+20, 1e+21], "seebeck_coefficient_microvolt_per_K": {"300 K": [-616, -420, -236, -89], "600 K": [-709, -530, -334, -158], "900 K": [-7, -497, -389, -203]}, "seebeck_coefficient_with_scattering_by_density_of_states_microvolt_per_K": {"300 K": [-499, -305, -145, -49], "600 K": [-523, -440, -252, -99], "900 K": [361, -157, -308, -138]}, "seebeck_coefficient_by_axis_microvolt_per_K": {"a": {"300 K": [-610, -414, -233, -95], "600 K": [-709, -535, -340, -167], "900 K": [56, -486, -396, -209]}, "c": {"300 K": [-629, -432, -243, -75], "600 K": [-709, -518, -322, -137], "900 K": [-255, -527, -372, -184]}}, "conductivity_over_relaxation_time_1e18_per_ohm_m_s": {"300 K": [0.02, 0.2, 2.0, 18], "600 K": [0.019, 0.19, 1.8, 17], "900 K": [0.093, 0.19, 1.7, 16]}, "conductivity_over_relaxation_time_by_axis_1e18_per_ohm_m_s": {"a": {"300 K": [0.021, 0.21, 2.0, 19], "600 K": [0.02, 0.19, 1.9, 19], "900 K": [0.11, 0.21, 1.8, 18]}, "c": {"300 K": [0.019, 0.19, 1.9, 18], "600 K": [0.017, 0.17, 1.7, 15], "900 K": [0.056, 0.16, 1.4, 13]}}, "undoped_seebeck_coefficient_microvolt_per_K": {"600 K": 275, "900 K": 127}, "undoped_seebeck_coefficient_with_scattering_by_density_of_states_microvolt_per_K": {"600 K": 606, "900 K": 390}, "undoped_seebeck_coefficient_by_axis_microvolt_per_K": {"a": {"600 K": 359, "900 K": 183}, "c": {"600 K": -132, "900 K": -126}}, "undoped_conductivity_over_relaxation_time_1e18_per_ohm_m_s": {"600 K": 0.0042, "900 K": 0.097}, "undoped_conductivity_over_relaxation_time_by_axis_1e18_per_ohm_m_s": {"a": {"600 K": 0.0052, "900 K": 0.12}, "c": {"600 K": 0.0021, "900 K": 0.053}}, "undoped_carriers_of_each_sign_per_cm3": {"600 K": 6.7e+16, "900 K": 2.1e+18}, "fermi_level_above_the_conduction_band_bottom_eV": {"300 K": [-0.11, -0.05, 0.02, 0.13], "600 K": [-0.29, -0.17, -0.05, 0.11], "900 K": [-0.42, -0.31, -0.14, 0.07]}, "conductivity_mass_in_electron_masses": {"300 K": [1.4, 1.4, 1.4, 1.5], "600 K": [1.5, 1.5, 1.5, 1.6], "900 K": [1.7, 1.7, 1.7, 1.7]}, "seebeck_mass_in_electron_masses": {"300 K": [2.6, 2.6, 2.8, 3.1], "600 K": [3.1, 3.1, 3.1, 3.3], "900 K": [3.2, 3.2, 3.2, 3.3]}, "highest_power_factor_over_relaxation_time_1e10_W_per_m_K2_s": {"300 K": 15, "600 K": 44, "900 K": 66}, "doping_at_that_power_factor_per_cm3": {"300 K": 5e+20, "600 K": 1e+21, "900 K": 1e+21}, "seebeck_coefficient_at_that_power_factor_microvolt_per_K": {"300 K": -122, "600 K": -158, "900 K": -203}, "gap_of_these_bands_eV": 0.76}, "structure": {"cell": {"a": 5.924, "c": 11.856}, "sites": [["Nb", "8c", 0, 0, 0.2473], ["Co", "8d", 0.2622, 0.25, 0.125], ["In", "4a", 0, 0, 0], ["Sb", "4b", 0, 0, 0.5]], "relaxed_in": "r²SCAN", "starting_structure": "a calculated one from the Open Quantum Materials Database"}, "ground_state": {"method": "r²SCAN", "program": "dft", "energy_above_hull_meV_per_atom": 0, "magnetic_order": "none"}, "notes_on_the_results": {"notes": ["The undoped crystal's own electrons and holes change the coefficient by 10 μV/K or more up to 10¹⁸ per cm³ at 600 K and up to 10¹⁹ at 900 K, and the second set's often at heavier doping and lower temperature too. Those values hang on the gap, and on giving electrons and holes the same relaxation time. HSE06 gives these bands a gap of 0.89 eV.", "The bands have a gap of 0.76 eV, against a gap of 0.82 eV without spin–orbit coupling.", "Within 0.3 eV of their bottom, the conduction bands have minima at Γ (one valley), at the zone-boundary point k = (0, 0, 1) (one valley, shared by 2 bands, 0.03 eV higher), at Γ (one valley, 0.14 eV higher), at the zone-boundary point k = (0, 0, 1) (one valley, shared by 2 bands, 0.17 eV higher) and further off at other points. Here k is in the reciprocal axes of the conventional cell. Valleys with a barrier of under 15 meV between them count as one.", "The undoped values hang on the gap, and the coefficient above all on the assumption that electrons and holes have the same relaxation time. At 600 K they hold only for a perfect crystal, since a real one's defects can outnumber so few carriers. At 300 K the gap is too wide for the sums to give them.", "The highest power factor is sought among the dopings of 10¹⁷ to 10²¹ per cm³ that give the coefficient the carriers' own sign, and leave the Fermi level within 0.5 eV of the gap. At 600 and 900 K it is still rising at one of those limits."]}, "run_times": {"this_property": ["r²SCAN+SOC single point with band energies, 3 runs (12 atoms, 5×5×5 k-mesh): from 29 s (bands at 37 k-points) to 57 s (bands at 73 k-points) on 16 vCPUs (AMD EPYC), summing to 1.9 min.", "BoltzTraP2, band interpolation and Boltzmann transport (12 atoms, 34 bands, 105 irreducible k-points): 13 s on 4 vCPUs (AMD EPYC).", "BoltzTraP2, band interpolation and search for valleys (12 atoms, 34 bands, 105 irreducible k-points): 4 s on 4 vCPUs (AMD EPYC).", "Together these used 32 vCPU-minutes."]}}